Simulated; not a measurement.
{"formula": "LiErSe2", "space_group": "R-3m", "property": "refractive index and optical absorption", "method": {"name": "r²SCAN by independent particles, moved to HSE06's gap, without excitons, local fields, phonons or spin–orbit coupling", "program": "our DFT code"}, "notes": ["The 4f electrons of Er are held in the core, so every transition from or to them is missing, and the real crystal can absorb light below these onsets.", "The onsets share the error of HSE06's gap. In our tests on six semiconductors with 4f electrons in the core, HSE06's gap was narrower than the measured one, mostly an edge of absorption, by 0.35 eV on average and by up to 0.6.", "Coordinates of k are in the reciprocal axes of the conventional cell.", "The remaining notes are on the crystal's structure and ground state.", "Er is calculated as trivalent, with its 4f electrons held in the core, so their moment and levels are left out. Its PAW file is pslibrary's, regenerated with an added f projector that was set by agreement with VASP.", "The gap in r²SCAN is usually too narrow, but the 4f levels that are left out, above all Pr's and Tb's, can really lie inside a wide gap, and make the real one narrower still."], "caution": "Some of these results are doubtful; see the notes after them.", "values": {"refractive_index_at_long_wavelengths": 2.45, "electronic_permittivity": 5.99, "refractive_index_at_589_nm": 2.6, "refractive_index_at_589_nm_by_polarisation": {"across c": 2.65, "along c": 2.5}, "birefringence_at_long_wavelengths": 0.106, "birefringence_at_589_nm": 0.143, "abbe_number": null, "onset_of_direct_absorption_at_1_per_μm_eV": 3.73, "onset_above_band_gap_eV": 1.3, "onset_of_direct_absorption_at_10_per_μm_eV": 3.74, "direct_absorption_at_589_nm_per_μm": 0, "efficiency_of_an_ideal_solar_cell_0.5_μm_thick_by_direct_absorption_percent": 0.3}, "structure": {"cell": {"a": 4.019, "c": 19.422}, "sites": [["Li", "3a", 0, 0, 0], ["Er", "3b", 0, 0, 0.5], ["Se", "6c", 0, 0, 0.2498]], "relaxed_in": "r²SCAN", "starting_structure": "a calculated one from the Materials Project"}, "ground_state": {"method": "r²SCAN", "program": "our DFT code", "energy_above_hull_meV_per_atom": 0, "magnetic_order_without_4f_moments": "none"}, "notes_on_the_results": {"notes": ["Every transition is moved up by 0.49 eV, which makes the least direct gap 3.73 eV, as in HSE06. The band gap in HSE06 is 2.43 eV, and without phonons nothing is absorbed between the two.", "The transition across r²SCAN's least direct gap, at a point near k = (0, 0.4, 1.14), is allowed: its Kane energy 2|p|²/m is 1.17 eV, as a mean over polarisations (0.70 across c and 2.1 along c). Another strong transition lies only 0.15 eV higher, and isn't counted.", "Up to 11 eV, the mean ε₂, smoothed, has peaks of 13 at 4.2 eV and 11 at 7.2 eV.", "The mean index rises by 0.1319 from 656 to 486 nm, for an Abbe number of 12.1, which doesn't count, since with phonons the crystal would absorb some of that light across its indirect gap.", "Sunlight (AM1.5G) offers 7.1 mA/cm² above the band gap of 2.43 eV, of which a film 500 nm thick on a mirror, with no reflection at its front, absorbs 0.2 by direct transitions. With only the radiative loss of a perfect absorber with that gap, a film's efficiency would be 0.3%. With so indirect a gap a real film also absorbs with a phonon's help, as silicon does, and could be far more efficient.", "The remaining notes are on the crystal's structure and ground state.", "Learned potentials relaxed some other structures of this formula and put them higher, and DFT didn't calculate them, so one may still be lower."], "on_the_method": {"known_error": "We have no test with 4f electrons held in the core, and in our tests on 54 other crystals with direct gaps over 1.2 eV, it missed the refractive index measured below the gap by 3% on average."}}, "run_times": {"this_property": ["Our DFT code, HSE06 single point with band energies (4 atoms, 108 k-points, bands at 5 k-points): 31 s on 16 vCPUs (AMD EPYC).", "Our DFT code, r²SCAN single point with independent-particle optics, 2 runs (4 atoms, 196 k-points): 5 s (1 k-point for the optics, 14 empty bands) and 41 s (23 empty bands) on 4 vCPUs (AMD EPYC).", "Together these used 11 vCPU-minutes."]}}